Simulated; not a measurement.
{"formula": "MgZn3S4", "space_group": "P-43m", "property": "lattice thermal conductivity", "of": {"temperature_K": 600}, "method": {"name": "the phonons' Boltzmann equation with three-phonon, four-phonon and isotope scattering, and wave-like tunnelling between branches, on forces from r²SCAN", "program": "The DFT code, phono3py 4.13 and FourPhonon 1.3, with our own scripts for the force constants", "known_error": "In our test of r²SCAN near 300 K on 44 crystals that are bonded in three dimensions, it lay typically 13% above single crystals' measured values and 50% above polycrystals', and one in ten was off by a factor of 2."}, "notes": ["Mg and Zn are ordered here on sites with like surroundings, over which a real sample may mix them at random. The conductivity is the ordered model's. Scattering by disorder is left out, so the disordered alloy's may be several times lower, above all where it mixes unlike masses.", "The conductivity is a mean over directions, for the perfect lattice as it is at 0 K, whether or not that survives to this temperature.", "The force constants were fitted to the forces in 78 randomly displaced supercells, with Born charges found by perturbation theory with r²SCAN.", "The strongest bonds set the cubic forces' share, which says little of a loosely held atom.", "The carriers' medians are weighted by the heat that each mode carries, and that of the free path needn't be the product of the other two. These medians follow whichever modes still carry the heat, so more scattering can raise them.", "Branches are counted from the lowest at each wavevector.", "The phonons' mesh has 1,331 wavevectors, and a listed mode's share of the heat is that of all its equivalent wavevectors together. The modes nearest Γ also stand for the longer waves that the mesh misses, so their shares, and those of the lowest frequencies, depend on the mesh. The four-phonon rates are sampled at random, so the lifetime and share of a mode that is scattered mostly that way can be far off.", "Tunnelling between branches is in the conductivity, and is left out of the shares of the heat and of the medians.", "The grains' walls are taken to scatter every phonon.", "Wavevectors q are in the reciprocal axes of the conventional cell.", "The remaining notes are on the crystal's structure and ground state.", "The gap in r²SCAN is typically 20 to 30% too narrow, by our tests."], "values": {"conductivity_W_per_m_K": 8.2, "isotopically_pure_conductivity_W_per_m_K": 8.3, "conductivity_in_100_nm_grains_W_per_m_K": 4.0, "frequency_below_which_heat_is_carried_in_100_nm_grains_cm-1": {"50%": 60, "90%": 126}, "percent_of_heat_by_the_lowest_three_branches_in_100_nm_grains": 75, "lattice_thermal_diffusivity_mm2_per_s": 4.2, "isochoric_heat_capacity_MJ_per_m3_K": 1.98, "heat_carriers": {"median_free_path_nm": 110, "median_speed_km_per_s": 2.9, "median_lifetime_ps": 38, "percent_of_heat_capacity_that_carries_half_the_heat": 0.66}, "frequency_below_which_heat_is_carried_cm-1": {"50%": 47, "90%": 96}, "percent_of_heat_by_frequency_cm-1": {"0 to 20": 15, "20 to 40": 23, "40 to 60": 34, "60 to 80": 14, "80 to 100": 5, "100 to 120": 3, "120 to 140": 3, "over 140": 3}, "percent_of_heat_by_branch": {"1": 35, "2": 30, "3": 23, "4": 1, "5": 1, "6": 1, "7 to 24": 9}, "modes_that_carry_the_most_heat": [{"branch": 3, "at": "q = (1/11, 1/11, 0)", "equivalent_wavevectors": 12, "frequency_cm-1": 45, "speed_km_per_s": 5.5, "lifetime_ps": 51, "percent_of_heat": 7.0}, {"branch": 3, "at": "q = (1/11, 0, 0)", "equivalent_wavevectors": 6, "frequency_cm-1": 29, "speed_km_per_s": 5.2, "lifetime_ps": 91, "percent_of_heat": 6.5}, {"branch": 2, "at": "q = (1/11, 0, 0)", "equivalent_wavevectors": 6, "frequency_cm-1": 18, "speed_km_per_s": 3.3, "lifetime_ps": 220, "percent_of_heat": 6.2}, {"branch": 1, "at": "q = (1/11, 0, 0)", "equivalent_wavevectors": 6, "frequency_cm-1": 18, "speed_km_per_s": 3.3, "lifetime_ps": 220, "percent_of_heat": 6.2}, {"branch": 1, "at": "q = (2/11, 1/11, 0)", "equivalent_wavevectors": 24, "frequency_cm-1": 32, "speed_km_per_s": 3.1, "lifetime_ps": 54, "percent_of_heat": 3.8}, {"branch": 1, "at": "q = (1/11, 1/11, 0)", "equivalent_wavevectors": 12, "frequency_cm-1": 17, "speed_km_per_s": 2.2, "lifetime_ps": 120, "percent_of_heat": 2.6}, {"branch": 2, "at": "q = (2/11, 1/11, 0)", "equivalent_wavevectors": 24, "frequency_cm-1": 42, "speed_km_per_s": 3.1, "lifetime_ps": 37, "percent_of_heat": 2.6}, {"branch": 2, "at": "q = (2/11, 1/11, 1/11)", "equivalent_wavevectors": 24, "frequency_cm-1": 38, "speed_km_per_s": 2.7, "lifetime_ps": 50, "percent_of_heat": 2.5}], "heat_capacity_weighted_anharmonic_linewidth_percent_of_frequency": 3.2, "cubic_forces_at_classical_thermal_displacements_percent_of_harmonic": 28, "four_phonon_percent_of_heat_carrying_phonons_scattering": 21, "tunnelling_percent_of_conductivity": 3}, "structure": {"cell": {"a": 5.458}, "sites": [["Mg", "1a", 0, 0, 0], ["Zn", "3c", 0, 0.5, 0.5], ["S", "4e", 0.2562, 0.2562, 0.2562]], "relaxed_in": "r²SCAN", "starting_structure": "a calculated one from the Materials Project"}, "ground_state": {"method": "r²SCAN", "program": "dft", "energy_above_hull_meV_per_atom": 19, "magnetic_order": "none"}, "notes_on_the_results": {"notes": ["The conductivity would be 27% higher without four-phonon scattering, and unchanged in the relaxation-time approximation.", "Our own correction for the longest sound waves, which phono3py's mesh samples poorly, gives 14% of the conductivity.", "Tunnelling isn't calculated again for the mean values without four-phonon scattering, with one isotope of each element and in grains, but is held at 0.24 W/(m K).", "By the fitted force constants, the lowest optical mode at Γ is 92 cm⁻¹, with 85% of its kinetic energy on Zn and 15% on S; and the lowest mode of the waves that double the cell, at R, is 70 cm⁻¹, with 75% of its kinetic energy on Zn and 25% on S.", "A separate calculation of its harmonic spectrum, by frozen waves, found no imaginary mode at its own wavevectors."]}, "run_times": {"this_property": ["Drawing of randomly displaced supercells: 1 s on 4 vCPUs (Intel Xeon).", "r²SCAN single point, 48 runs: from 8 s (40 atoms, 9 k-points) to 14 s (40 atoms, 12 k-points) on 16 vCPUs, summing to 8.4 min.", "r²SCAN single point, 34 runs: from 14 s (24 atoms, 9 k-points) to 26 s (32 atoms, 12 k-points) on 4 vCPUs (AMD EPYC), summing to 12 min.", "r²SCAN DFPT permittivity and Born charges with their ground state (8 atoms, 5×5×5 k-mesh, further k-points of its own for the field's response): 17 s on 4 vCPUs (AMD EPYC).", "phono3py and FourPhonon, phonon Boltzmann transport with three-phonon scattering and randomly sampled four-phonon processes, after a fit of force constants to given forces (8 atoms, 1,331 three-phonon q-points): 56 s on 16 vCPUs (Intel Xeon).", "Together these used 3.3 vCPU-hours."]}}